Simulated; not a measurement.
{"property": "formation energy of a vacancy, by several methods", "host": "CsI", "host_structure": "CsCl-type", "defect": "neutral vacancy of I", "charge": 0, "unpaired_electrons": 1, "definition": "The energy to take one atom of I out of the crystal and into half a free I₂ molecule, which each method calculates in a box of 11 Å at Γ, with no empirical correction. The vacancy was relaxed from one slightly shaken start, and no other form or spin was sought. The neutral state needn't be the stable one.", "in_every_method": "The structures are r²SCAN's, in fixed supercells on the host's r²SCAN lattice, and the other methods' values are at those. A method shares the doubts of those that it builds on. There is no zero-point, thermal or spin–orbit term, and the two functionals have no added dispersion term. The number of unpaired electrons is held.", "check_against_measurements": "The measured energies are few and unsure, and were converted to these references. Those of O vacancies are in MgO, SrO, BaO, Cu₂O and ThO₂, where ThO₂'s is of an ionised vacancy, and the methods agree far better with each other than with MgO's, BaO's and ThO₂'s. Those of F centres are in CsCl, CsBr and CsI.", "methods": [{"method": "r²SCAN", "program": "dft", "how": "Plane-wave PAW DFT at 520 eV, in 250 sites. The structures were relaxed with Γ alone, and the value is from single points with one mean-value k-point.", "known_error": "It missed 5 measured O vacancies by 0.98 eV on average (at worst 1.89 too low), and 3 F centres by 0.27.", "formation_energy_eV": 4.08}, {"method": "HSE06", "program": "dft", "how": "r²SCAN's value, plus the change from r²SCAN to HSE06 in self-consistent single points, in 54 sites at 520 eV with one mean-value k-point.", "known_error": "It missed 5 measured O vacancies by 1.25 eV on average (at worst 2.31 too low), and 3 F centres by 0.53.", "formation_energy_eV": 3.83}, {"method": "RPA+ on r²SCAN's orbitals", "program": "dft", "how": "r²SCAN's value, plus the change from r²SCAN to exact exchange with random-phase correlation and a local short-range correction, evaluated once on r²SCAN's orbitals. That is for the whole cell of 54 sites at 500 eV, without the cores' correlation, at the one k-point (½, ½, 0).", "known_error": "It missed 5 measured O vacancies by 0.90 eV on average (at worst 1.82 too low), and 3 F centres by 0.13.", "formation_energy_eV": 4.26, "each_run_with_its_scf": ["17.9 minutes on 32 vCPUs, with 18 GiB", "61.2 minutes on 32 vCPUs, with 22 GiB", "0.5 minutes on 32 vCPUs, with 3 GiB"]}, {"method": "RPA+ on HSE06's orbitals", "program": "dft", "how": "HSE06's value, plus the change from HSE06 to exact exchange with random-phase correlation and a local short-range correction, evaluated once on HSE06's orbitals. That is for the whole cell of 54 sites at 500 eV, without the cores' correlation, at the one k-point (½, ½, 0).", "known_error": "It missed 5 measured O vacancies by 0.86 eV on average (at worst 1.76 too low), and 3 F centres by 0.12.", "formation_energy_eV": 4.26, "each_run_with_its_scf": ["22.7 minutes on 32 vCPUs, with 28 GiB", "75.5 minutes on 32 vCPUs, with 41 GiB", "0.6 minutes on 32 vCPUs, with 4 GiB"]}, {"method": "CCSD(T) embedded in RPA+", "program": "dft", "how": "The value in RPA+ on HSE06's orbitals, plus the change when coupled cluster with singles, doubles and perturbative triples replaces it for 72 electrons on and around 1 I and 8 Cs in the perfect crystal, and for the same region with its defect, in the same cell and at the same k-point. It keeps about 8 to 11 virtual natural orbitals for each occupied one, with an MP2 correction for more. The rest of the crystal stays in RPA+. The molecule is wholly in CCSD(T).", "known_error": "It missed 5 measured O vacancies by 0.84 eV on average (at worst 1.71 too low), and 3 F centres by 0.05. More virtual orbitals raised MgO's by 0.03 eV, but a Schottky pair's in NaCl by 0.27. No larger region was tried, and it could move a value by tenths of an eV.", "formation_energy_eV": 4.34, "each_run_with_its_scf_and_rpa": ["65.8 minutes on 60 vCPUs, with 84 GiB", "117.3 minutes on 60 vCPUs, with 85 GiB", "0.6 minutes on 32 vCPUs, with 4 GiB", "1.4 minutes on 32 vCPUs, with 7 GiB"]}], "warnings_in_those_runs": {"datasets_by_core": "the datasets of I don't use the default core.", "correlation_precision": "With these settings, the correlated method runs partly below double precision."}, "structures": {"about": "r²SCAN's places in the smaller cell, in Å, of the atoms near the change, in the perfect crystal and then with each defect. A star marks CCSD(T)'s region.", "unit_cell_ang": [[4.617, 0.0, 0.0], [0.0, 4.617, 0.0], [0.0, 0.0, 4.617]], "supercell_ang": [[13.85, 0.0, 0.0], [0.0, 13.85, 0.0], [0.0, 0.0, 13.85]], "atoms": ["I* 0.00 0.00 0.00 → absent", "Cs* -2.31 -2.31 -2.31 → -2.31 -2.31 -2.31", "Cs* -2.31 -2.31 2.31 → -2.31 -2.31 2.31", "Cs* -2.31 2.31 -2.31 → -2.31 2.31 -2.31", "Cs* -2.31 2.31 2.31 → -2.31 2.31 2.31", "Cs* 2.31 -2.31 -2.31 → 2.31 -2.31 -2.31", "Cs* 2.31 -2.31 2.31 → 2.31 -2.31 2.31", "Cs* 2.31 2.31 -2.31 → 2.31 2.31 -2.31", "Cs* 2.31 2.31 2.31 → 2.31 2.31 2.31"]}, "run_times": ["r²SCAN relaxation of the crystal, in the DFT code (2 atoms): 11 s on 16 vCPUs (AMD EPYC).", "r²SCAN relaxation, in the DFT code, 3 runs (2 to 249 atoms): 7 to 523 s each on 16 vCPUs (AMD EPYC).", "r²SCAN relaxation, in the DFT code (249 atoms): 194 s on 60 vCPUs (AMD EPYC).", "r²SCAN single point, in the DFT code, 5 runs (2 to 250 atoms): 6 to 479 s each on 16 vCPUs (AMD EPYC).", "r²SCAN single point, in the DFT code, 2 runs (249 to 250 atoms): 249 to 302 s each on 60 vCPUs (AMD EPYC).", "HSE06 single point, in the DFT code, 3 runs (2 to 54 atoms): 10 to 330 s each on 16 vCPUs (AMD EPYC).", "RPA+ single point, in the DFT code, 6 runs (2 to 54 atoms): 31 to 4,531 s each on 32 vCPUs (Intel Xeon).", "CCSD(T) within RPA+ single point, in the DFT code, 2 runs (53 to 54 atoms): 3,951 to 7,040 s each on 60 vCPUs (Intel Xeon).", "CCSD(T) within RPA+ single point, in the DFT code (2 atoms): 87 s on 32 vCPUs (Intel Xeon)."]}